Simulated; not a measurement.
{"formula": "YAg2F6", "space_group": "C2/m", "property": "relaxed structure and formation energy", "method": {"name": "r²SCAN", "program": "dft", "known_error": "On oxides and halides in our tests, it missed measured formation enthalpies by 0.07 eV per atom and volumes by 1% on average. Its competing phases and elements may have used any of our builds. Put on one zero, their energies agreed within 0.13 meV per atom in nine of ten, but about one magnetic run in fifty ended in another state."}, "notes": ["A learned potential took the relaxation's first steps, and DFT finished it. No distortion of lower symmetry was looked for, except any that an order of spins or orbitals brings, so the crystal may be unstable against one.", "The hull is built from a list of measured and predicted phases of these elements, in the same method. Most of those were relaxed by a learned potential and then loosely by DFT, which in a few left the potential's cell as it was.", "In our tests the cohesive energies of 22 transition metals missed by 0.4 eV per atom on average, and a compound carries its elements' errors in proportion.", "A label such as F1 counts that element's sites, in the structure's order.", "The formation energy is relative to fcc Ag, hcp Y (ferromagnetic in r²SCAN, unlike the real metal; the moments lower that metal by about 40 meV per Y atom) and F₂ molecules.", "Our list of phases has no other structure of this formula, so none was compared.", "r²SCAN can choose the wrong magnetic order, or give one to a crystal that really has none."], "caution": "Some of these results are doubtful; see the notes after them.", "structure": {"cell": {"a": 12.171, "b": 3.944, "c": 7.149, "beta": 124.89}, "sites": [["Ag", "4i", 0.1753, 0, 0.6305], ["Y", "2a", 0, 0, 0], ["F", "4i", 0.0237, 0, 0.7069], ["F", "4i", 0.2035, 0, 0.3305], ["F", "4i", 0.3864, 0, 0.9633]], "relaxed_in": "r²SCAN", "before_relaxation": {"source": "a calculated one from the Alexandria database", "space_group": "C2/m", "cell": {"a": 12.332, "b": 4.031, "c": 7.269, "beta": 125.07}, "sites": [["Ag", "4i", 0.1757, 0, 0.6307], ["Y", "2a", 0, 0, 0], ["F", "4i", 0.0239, 0, 0.709], ["F", "4i", 0.2037, 0, 0.3281], ["F", "4i", 0.387, 0, 0.9625]]}}, "values": {"formation_energy_eV_per_atom": -2.605, "energy_above_hull_meV_per_atom": 95, "cohesive_energy_eV_per_atom": 4.29, "band_gap_eV": 0.39, "gap_is_direct": false, "least_direct_gap_eV": 0.42, "density_g_per_cm3": 4.94, "volume_Å3_per_atom": 15.64, "magnetic_order": "ferromagnetic", "kind_of_order_is_decided_in_this_method": false, "net_moment_μB_per_formula_unit": 1.0, "dimensions_of_bonding": 3, "is_polar": false, "nearest_neighbours_Å": {"Ag–F": 2.2, "Y–F": 2.24}, "neighbours": {"Ag": "6 F at 2.20 to 2.38 Å", "Y": "8 F (2 at 2.24, 2 at 2.27 and 4 at 2.34 Å) [YF₈ cube]", "F1": "2 Ag at 2.20 and 2.24 Å and 1 Y at 2.27 Å", "F2": "1 Y at 2.24 Å and 3 Ag (1 at 2.36 and 2 at 2.38 Å)", "F3": "1 Ag at 2.30 Å and 2 Y at 2.34 Å"}, "shortest_distances_of_other_pairs_Å": {"Ag–Ag": 3.55, "Ag–Y": 3.72, "Y–Y": 3.94}, "lowest_mixture_of_other_formulas": [{"formula": "YAgF4", "space_group": "Pnma", "share_of_atoms": 0.667, "formation_energy_eV_per_atom": -3.386, "structure_is_by_analogy": true}, {"formula": "AgF2", "space_group": "Pbca", "share_of_atoms": 0.333, "formation_energy_eV_per_atom": -1.328, "structure_is_from": "the Materials Project"}], "energy_above_that_mixture_meV_per_atom": 95}, "notes_on_the_results": {"notes": ["In a separate calculation of its elastic constants at 0 K, a strain lowered the structure's energy, so it came out mechanically unstable. These values are for it undistorted.", "Through its 6 F, Ag shares edges with 3 Ag and 3 Y, and corners with 2 Ag (Ag–F–Ag 112°) and 1 Y. Through its 8 F, Y shares edges with 6 Ag and 2 Y, and corners with 2 Ag.", "The magnetic order is undecided, since the lowest states are too close to rank with confidence.", "The gap depends on the order: in r²SCAN and on the same k-points, another state, with opposed spins and no net moment, has a gap that is 0.09 eV wider.", "The band gap is indirect, from a point near k = (1, 0.33, 0) to a point near k = (0.73, 0, −0.69). Both edges of the gap belong to the minority spin. The least direct gap within one spin lies at a point near k = (1, 0.3, 0). Here k is in the reciprocal axes of the conventional cell.", "Without a U, the gap in r²SCAN of a compound with moments on an open d shell can be several times too narrow."]}, "run_times": {"relaxation_and_ground_state": ["The learned potential PET-MAD, first guess at the structure, which DFT may not use (9 atoms): 16 s on 4 vCPUs (AMD EPYC).", "r²SCAN single point, 7 runs (9 atoms): from 6 s (135 k-points, light settings) to 20 s (135 k-points, spin-polarised, light settings) on 4 vCPUs (AMD EPYC), summing to 84 s.", "r²SCAN single point, 17 runs (spin-polarised): from 9 s (18 atoms, 72 k-points, light settings) to 67 s (36 atoms, 128 k-points) on 16 vCPUs (AMD EPYC), summing to 5.0 min.", "r²SCAN relaxation (9 atoms, 135 k-points, spin-polarised, 7 steps): 14 s on 16 vCPUs (AMD EPYC).", "r²SCAN single point (18 atoms, 80 k-points, spin-polarised, light settings): 16 s on 16 vCPUs (AMD EPYC).", "r²SCAN single point with band energies, 2 runs (9 atoms, 512 k-points, spin-polarised): 12 s (bands at 20 k-points) and 24 s (bands at 257 k-points) on 16 vCPUs (AMD EPYC).", "Together these used 1.7 vCPU-hours."]}}